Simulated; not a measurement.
{"material": "GaN with In on 4.17% of the cation sites, stress-free", "series": ["GaN with 2 X on cation sites, in a cell of 48 formula units, stress-free: the element X changes", "Wurtzites with 2 In on cation sites, in a cell of 48 formula units, stress-free: the host changes", "GaN with n In on cation sites, in a cell of 48 formula units, stress-free: the number n changes"], "method": "Plane-wave PAW DFT in our DFT code, with static nuclei, in a neutral periodic cell of 48 formula units, Ga46In2N48. Structures were searched with the learned potential PET-MAD, which also proposed the steps, and relaxed on r²SCAN+rVV10's forces at the k-point (¼, ¼, ¼). Values in r²SCAN, PBEsol and LDA are each relaxed again in that functional, on its own lattice, and HSE06's are single points on the r²SCAN+rVV10 structures. Energies, gaps and charges are taken on four k-points that include Γ, after a search for lower electronic states, which also tries spin in the main method, and in the others if the gap is narrow. A gap is between the last filled and the first empty level there, a defect's included. The smooth cutoff is centred at 570 eV, or 510 eV in HSE06. The cell's size and c/a are free, and it keeps its hexagonal or cubic shape. The cations are in one fixed quasi-random arrangement. Coordinations are Hoppe's effective ones, with their weighted bond lengths. The layered structure is the wurtzite's own cell, relaxed with each column's mean buckling held at zero, so it needn't be a minimum. Rock salt and zinc blende have a quasi-random arrangement of their own. Two cells' levels are lined up by the mean electrostatic potential at their N atoms. There is no vibrational, surface or interface energy.", "known_errors": ["The checks against measurements give mean differences, for r²SCAN+rVV10 unless another method is named. Our marks were set beforehand. A value's is in brackets, and changes between compositions or stresses have to be within 50% of their size, with 80% going the right way.", "The lattice constant a, against AlScN and GaScN films: 0.8% off on 13 values (mark 1%); the changes are 31% off; 9 of 9 go the right way. This met our marks.", "The ratio c/a, against AlScN, AlBN, GaScN and ZnMgO films: 0.9% off on 20 values (mark 1.5%); the changes are 33% off; 12 of 12 go the right way. This met our marks.", "The HSE06 gap, against AlScN, AlBN, AlYN and ZnMgO films: 12% off on 13 values (mark 10%); the changes are 39% off; 7 of 8 go the right way. This missed our marks.", "The dopant's share past which rock salt is lower than wurtzite, against where it first appears in films: 33% off on 4 values (mark 25%). This missed our marks. It's 49% against 35 to 40% in AlScN, 37% against 58% in ZnMgO, and 19% against 30% in AlCrN.", "Other dopants weren't checked, nor the effects of vacancies or strain.", "VASP's r²SCAN+rVV10 differs by 1% on 7 energies (of 339 meV per formula unit on average).", "In undoped crystals, on 33 energies (of 350 meV per formula unit on average), the differences from the RPA are 3% for r²SCAN+rVV10, 5% for r²SCAN, 9% for PBEsol, 6% for LDA and 4% for HSE06.", "A doped cell's stress-free phases are searched twice, the second time harder. So a lower form may remain.", "Another quasi-random arrangement of the dopants changed 36 energies between phases by 5% on average, and 27 meV per formula unit at most."], "energy_over_the_wurtzite_phase_meV_per_formula_unit": {"layered hexagonal (held flat)": {"r²SCAN+rVV10": 483.2, "r²SCAN": 488.4, "PBEsol": 462.0, "LDA": 480.6, "HSE06": 483.7, "methods_agree_on_the_sign": "yes"}, "rock salt": {"r²SCAN+rVV10": 876.2, "r²SCAN": 932.1, "PBEsol": 847.7, "LDA": 867.7, "HSE06": 943.1, "methods_agree_on_the_sign": "yes"}, "zinc blende": {"r²SCAN+rVV10": 13.9, "r²SCAN": 14.3, "PBEsol": 11.7, "LDA": 10.9, "HSE06": 19.1, "methods_agree_on_the_sign": "yes"}}, "lowest_of_these": {"r²SCAN+rVV10": "wurtzite", "r²SCAN": "wurtzite", "PBEsol": "wurtzite", "LDA": "wurtzite", "HSE06": "wurtzite"}, "changes": {"from": "GaN, stress-free", "the layered hexagonal (held flat) phase's energy over the wurtzite phase's, in meV per formula unit": {"r²SCAN+rVV10": -7.0, "r²SCAN": -7.0, "PBEsol": -6.1, "LDA": -6.4, "HSE06": -6.0, "methods_agree_on_the_sign": "yes"}, "the rock salt phase's energy over the wurtzite phase's, in meV per formula unit": {"r²SCAN+rVV10": -15.1, "r²SCAN": -15.0, "PBEsol": -12.8, "LDA": -12.9, "HSE06": -12.0, "methods_agree_on_the_sign": "yes"}, "the zinc blende phase's energy over the wurtzite phase's, in meV per formula unit": {"r²SCAN+rVV10": 0.2, "r²SCAN": 0.3, "PBEsol": 0.1, "LDA": 0.1, "HSE06": 0.2, "methods_agree_on_the_sign": "too close to tell"}, "the wurtzite phase's gap, in eV": {"r²SCAN+rVV10": -0.16, "r²SCAN": -0.16, "PBEsol": -0.15, "LDA": -0.16, "HSE06": -0.17, "methods_agree_on_the_sign": "yes"}, "the wurtzite phase's last filled and first empty levels, in eV": {"HSE06": [0.02, -0.15]}}, "phases": {"wurtzite": {"search": "PET-MAD relaxed 51 starts, of which 51 kept this phase, and r²SCAN+rVV10 refined 2.", "r²SCAN+rVV10": {"a_A": 3.192, "c_A": 5.196, "c_over_a": 1.628, "mean_u": 0.3768, "least_and_most_buckling_of_a_column_A": [0.55, 0.66], "volume_per_cation_site_A3": 22.92, "by_element": {"Ga": {"coordination": 4.0, "bond_A": 1.946, "bader_charge_e": 1.67}, "In": {"coordination": 4.0, "bond_A": 2.11, "bader_charge_e": 1.58}, "N": {"coordination": 4.0, "bond_A": 1.95, "bader_charge_e": -1.66}}}, "r²SCAN": {"a_A": 3.199, "c_A": 5.207}, "PBEsol": {"a_A": 3.197, "c_A": 5.208}, "LDA": {"a_A": 3.167, "c_A": 5.162}, "gap_eV": {"r²SCAN+rVV10": 2.21, "r²SCAN": 2.2, "PBEsol": 1.74, "LDA": 1.97, "HSE06": 3.09}}, "layered hexagonal (held flat)": {"r²SCAN+rVV10": {"a_A": 3.317, "c_A": 4.725, "c_over_a": 1.424, "mean_u": 0.5, "least_and_most_buckling_of_a_column_A": [0.0, 0.0], "volume_per_cation_site_A3": 22.52, "by_element": {"Ga": {"coordination": 3.5, "bond_A": 1.935, "bader_charge_e": 1.71}, "In": {"coordination": 4.2, "bond_A": 2.126, "bader_charge_e": 1.65}, "N": {"coordination": 3.4, "bond_A": 1.94, "bader_charge_e": -1.7}}}, "r²SCAN": {"a_A": 3.318, "c_A": 4.772}, "PBEsol": {"a_A": 3.323, "c_A": 4.745}, "LDA": {"a_A": 3.294, "c_A": 4.694}, "gap_eV": {"r²SCAN+rVV10": 1.8, "r²SCAN": 1.77, "PBEsol": 1.31, "LDA": 1.58, "HSE06": 2.63}, "last_filled_and_first_empty_levels'_shifts_from_the_wurtzite_phase_eV": {"HSE06": [0.45, -0.01]}}, "rock salt": {"search": "PET-MAD relaxed 51 starts, of which 51 kept this phase, and r²SCAN+rVV10 refined 2.", "r²SCAN+rVV10": {"a_A": 4.231, "volume_per_cation_site_A3": 18.94, "by_element": {"Ga": {"coordination": 6.0, "bond_A": 2.11, "bader_charge_e": 1.76}, "In": {"coordination": 6.0, "bond_A": 2.211, "bader_charge_e": 1.76}, "N": {"coordination": 6.0, "bond_A": 2.113, "bader_charge_e": -1.76}}}, "r²SCAN": {"a_A": 4.24}, "PBEsol": {"a_A": 4.241}, "LDA": {"a_A": 4.203}, "gap_eV": {"r²SCAN+rVV10": 1.14, "r²SCAN": 1.12, "PBEsol": 0.52, "LDA": 0.53, "HSE06": 1.92}, "last_filled_and_first_empty_levels'_shifts_from_the_wurtzite_phase_eV": {"HSE06": [0.1, -1.07]}}, "zinc blende": {"search": "PET-MAD relaxed 51 starts, of which 51 kept this phase, and r²SCAN+rVV10 refined 2.", "r²SCAN+rVV10": {"a_A": 4.509, "volume_per_cation_site_A3": 22.93, "by_element": {"Ga": {"coordination": 4.0, "bond_A": 1.946, "bader_charge_e": 1.65}, "In": {"coordination": 4.0, "bond_A": 2.111, "bader_charge_e": 1.56}, "N": {"coordination": 4.0, "bond_A": 1.95, "bader_charge_e": -1.65}}}, "r²SCAN": {"a_A": 4.519}, "PBEsol": {"a_A": 4.518}, "LDA": {"a_A": 4.477}, "gap_eV": {"r²SCAN+rVV10": 2.03, "r²SCAN": 2.02, "PBEsol": 1.57, "LDA": 1.8, "HSE06": 2.9}, "last_filled_and_first_empty_levels'_shifts_from_the_wurtzite_phase_eV": {"HSE06": [0.01, -0.19]}}}, "r²SCAN+rVV10_structure_of_the_wurtzite_phase": {"cell_A": [[9.575, 0.0, 0.0], [0.0, 11.056, 0.0], [0.0, 0.0, 10.393]], "fractional_positions": {"Ga": "0.9997 0.0009 0.9999; 0.1657 0.2512 0.9998; 0.0015 0.1670 0.2501; 0.1661 0.4180 0.2498; 0.9980 0.9997 0.4999; 0.1653 0.2541 0.5000; 0.0005 0.1667 0.7495; 0.1665 0.4173 0.7498; 0.9997 0.4999 0.9999; 0.1665 0.7486 0.0001; 0.0018 0.6668 0.2499; 0.1641 0.9152 0.2466; 0.9983 0.4997 0.4998; 0.1641 0.7472 0.4997; 0.0004 0.6660 0.7500; 0.1651 0.9156 0.7537; 0.3328 0.0005 0.0007; 0.5006 0.2502 0.0000; 0.3317 0.1697 0.2471; 0.4991 0.4137 0.2497; 0.5013 0.2532 0.4997; 0.3330 0.1685 0.7535; 0.4991 0.4163 0.7501; 0.3333 0.4999 0.0000; 0.4978 0.7503 0.9971; 0.3308 0.6670 0.2501; 0.4998 0.9181 0.2468; 0.3335 0.5004 0.4994; 0.5011 0.7481 0.5038; 0.3324 0.6663 0.7497; 0.5013 0.9169 0.7539; 0.6676 0.0007 0.0001; 0.8338 0.2492 0.9998; 0.6667 0.1663 0.2497; 0.8346 0.4127 0.2496; 0.6691 0.9993 0.4996; 0.8335 0.2488 0.4998; 0.6665 0.1667 0.7496; 0.8343 0.4154 0.7503; 0.6670 0.4972 0.9970; 0.8358 0.7515 0.9971; 0.8359 0.9197 0.2498; 0.6683 0.4977 0.5040; 0.8350 0.7510 0.5036; 0.6671 0.6663 0.7508; 0.8335 0.9178 0.7500", "In": "0.3330 0.0005 0.4993; 0.6671 0.6662 0.2498", "N": "0.0010 0.0025 0.1871; 0.1653 0.2524 0.1873; 0.0010 0.1666 0.4386; 0.1654 0.4196 0.4378; 0.0008 0.0000 0.6882; 0.1669 0.2506 0.6884; 0.0004 0.1668 0.9373; 0.1665 0.4173 0.9380; 0.9989 0.5001 0.1882; 0.1665 0.7486 0.1873; 0.9976 0.6650 0.4382; 0.1537 0.9094 0.4328; 0.9997 0.4997 0.6879; 0.1664 0.7501 0.6880; 0.0006 0.6658 0.9372; 0.1657 0.9158 0.9413; 0.3313 0.0019 0.1903; 0.5001 0.2483 0.1874; 0.3329 0.1809 0.4333; 0.5014 0.4190 0.4382; 0.3329 0.0003 0.7030; 0.4997 0.2498 0.6882; 0.3328 0.1679 0.9409; 0.4987 0.4161 0.9374; 0.3339 0.5000 0.1886; 0.4872 0.7555 0.1824; 0.3336 0.6672 0.4388; 0.5127 0.9093 0.4331; 0.3333 0.5000 0.6875; 0.4995 0.7506 0.6916; 0.3322 0.6657 0.9369; 0.5007 0.9177 0.9407; 0.6678 0.0002 0.1876; 0.8346 0.2472 0.1880; 0.6660 0.1664 0.4383; 0.8331 0.4149 0.4382; 0.6664 0.0001 0.6880; 0.8335 0.2492 0.6878; 0.6667 0.1670 0.9377; 0.8347 0.4153 0.9376; 0.6671 0.4861 0.1829; 0.8463 0.7573 0.1831; 0.6687 0.6647 0.4534; 0.8336 0.9164 0.4382; 0.6671 0.4986 0.6916; 0.8343 0.7507 0.6912; 0.6671 0.6663 0.9403; 0.8335 0.9182 0.9371"}}, "run_times": ["one phase's search with PET-MAD, and its r²SCAN+rVV10 relaxations in our DFT code, 3 runs (96 atoms): 122 to 168 s each on 4 vCPUs (AMD EPYC).", "one phase's search with PET-MAD, and its r²SCAN+rVV10 relaxations in our DFT code, 3 runs (96 atoms): 104 to 143 s each on 8 vCPUs (AMD EPYC).", "one route's r²SCAN+rVV10 relaxations and elastic bands in our DFT code, with starts and steps from PET-MAD (96 atoms): 879 s on 4 vCPUs (AMD EPYC).", "r²SCAN+rVV10 single points in our DFT code, with a search for lower electronic states and Bader charges (96 atoms): 332 s on 16 vCPUs (AMD EPYC).", "the phases, bands and saddle relaxed again in r²SCAN, in our DFT code, with steps from PET-MAD (96 atoms): 742 s on 8 vCPUs (AMD EPYC).", "r²SCAN single points in our DFT code, with a search for lower electronic states (96 atoms): 71 s on 16 vCPUs (AMD EPYC).", "the phases, bands and saddle relaxed again in PBEsol, in our DFT code, with steps from PET-MAD (96 atoms): 476 s on 8 vCPUs (AMD EPYC).", "PBEsol single points in our DFT code, with a search for lower electronic states (96 atoms): 102 s on 16 vCPUs (AMD EPYC).", "the phases, bands and saddle relaxed again in LDA, in our DFT code, with steps from PET-MAD (96 atoms): 449 s on 8 vCPUs (AMD EPYC).", "LDA single points in our DFT code, with a search for lower electronic states (96 atoms): 100 s on 16 vCPUs (AMD EPYC).", "HSE06 single points in our DFT code, with a search for lower electronic states (96 atoms): 62 s on one H100."]}